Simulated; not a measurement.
{"formula": "Hf4C2N", "space_group": "C2/m", "property": "Bader charges", "method": {"name": "r²SCAN, with Bader's analysis of the density", "program": "our DFT code", "known_error": "In our tests on over 100 crystals, our DFT code's and VASP's mean charges of an element differed by 0.01 e in the median, and by about 0.3 e at most, in perchlorates, where our DFT code's match a calculation with all the electrons."}, "notes": ["Sites are numbered by element in the order of the structure's list, and are given only where an element's atoms differ by 0.05 e or more.", "A Bader charge is not an oxidation state: in a salt it's usually smaller, and in an alloy it also counts how the atoms share the space.", "Our own script averages the atoms' charges, and gives any maximum of the density on a bond between two like atoms of a non-metal or metalloid to those atoms.", "Electrons between the atoms, as in an electride, count as an atom's unless the density has a maximum there.", "The values leave out spin–orbit coupling."], "values": {"mean_charges_e": {"Hf": 1.58, "C": -2.18, "N": -1.96}, "charges_of_unlike_sites_e": {"Hf1": 1.43, "Hf2": 1.72}, "mean_basin_volumes_Å3": {"Hf": 14.4, "C": 13.5, "N": 12.6}}, "structure": {"cell": {"a": 12.046, "b": 3.249, "c": 5.581, "beta": 117.21}, "sites": [["Hf", "4i", 0.1301, 0, 0.8066], ["Hf", "4i", 0.3715, 0, 0.7117], ["C", "4i", 0.2598, 0, 0.2581], ["N", "2a", 0, 0, 0]], "relaxed_in": "r²SCAN", "starting_structure": "a calculated one from the Alexandria database"}, "ground_state": {"method": "r²SCAN", "program": "our DFT code", "energy_above_hull_meV_per_atom": 96, "magnetic_order": "none"}, "run_times": {"this_property": ["Our DFT code, r²SCAN single point with Bader charges (7 atoms, 1,024 k-points): 16 s on 16 vCPUs (AMD EPYC)."]}}